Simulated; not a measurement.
{"material": "amorphous SiO₂/largely crystalline HfO₂ with an oxide layer of 50% Lu and 50% Pm", "family": "dipole layers between amorphous silica and largely crystalline hafnia", "design": {"dopant": "Lu", "codopant": "Pm", "share": 50}, "added_cations_1e14_per_cm2": {"Lu": 3.63, "Pm": 3.63}, "method": "Learned potentials made this structure. NEP89 quenched the two films, and PET-MAD relaxed them, and then, with every mass set to 25 u, melted the middle of the stack at 5000 K, held it at 3200 K for 4.5 ps, cooled it to 1400 K in 9 ps and then to 100 K, and relaxed it. r²SCAN in our DFT code at 500 eV (PAW, Γ point, dipole correction) then relaxed it for up to 12 steps, towards 0.12 eV/Å. Atoms tagged 0 stayed where the potentials put them, and those tagged 2 moved as one body. The undoped stacks' and crystalline oxides' values were calculated beforehand in our DFT code, with the same PAW files. A threshold shift is the vacuum step of a blank, which is the same stack with a layer of HfO₂, less this stack's. The learned potential is poor for open 4f shells, so it melted La in place of Pm, and only the DFT relaxation tells the two apart. There Pm is trivalent, with its 4f electrons held in the core, so their levels are left out of the gap.", "check_against_measurements": "This method missed its check: for six elements, differences between mean shifts were 0.32 V off, where 0.25 was allowed and predicting no change gives 0.44. That supports a large change's direction, and not its size. The other quantities are unchecked. No measured shift was compared for Lu. No measured shift was compared for Pm.", "limits": "There is no silicon channel, gate metal or fixed charge, and the layer was put at the interface by hand. The potentials have no explicit long-range electrostatics. PET-MAD's energies favour large dipoles more than r²SCAN's do, so it probably exaggerates differences between layers. The slab's free faces can set its gap. The melt's height is fixed by an assumed volume for each oxide, which the added thickness mostly repeats.", "note": "This is one small glass. Its step scatters from glass to glass by 0.6 to 1.2 V, depending on the layer, so only the mean of many is a prediction. A state's shares are as our DFT code divides it among the atoms, and another division would give other shares.", "caution": "Some of these results are doubtful; see the notes after them.", "zero_of_the_shifts": "The blank only adds HfO₂ to HfO₂, which should shift nothing, yet its vacuum step lies 0.26 ± 0.05 V from that of the stack with no layer, for an unknown cause. So the zero of these shifts is unsure by about that much, and those from the blank were mostly more negative than the measured ones.", "threshold_shift_of_all_cells_V": {"mean": -0.48, "standard_error": 0.073, "cells": 127, "mean_from_the_stack_with_no_layer": -0.215}, "r2SCAN": {"vacuum_step_hafnia_less_silica_eV": 0.98, "slab_gap_eV": 3.94, "highest_filled_state_shares": {"Si": 0.0, "O": 0.95, "Hf": 0.05, "Pm": 0.01, "Lu": 0.0}, "lowest_empty_state_shares": {"Si": 0.26, "O": 0.68, "Hf": 0.0, "Pm": 0.01, "Lu": 0.05}, "threshold_shift_V": -1.377, "largest_force_left_eV_per_angstrom": 0.101, "dopants": {"Lu": {"effective_coordination_number": 5.12, "oxygen_bond_angstrom": 2.201, "share_of_its_oxygens_on_Si": 0.76, "share_of_its_oxygens_on_Hf": 0.38}, "Pm": {"effective_coordination_number": 6.78, "oxygen_bond_angstrom": 2.444, "share_of_its_oxygens_on_Si": 0.68, "share_of_its_oxygens_on_Hf": 0.57}}, "Si_O_Si_bridges": 38, "oxygens_on_one_Si": 21, "O_O_bonds": 0}, "structure_from_the_learned_potentials": {"cell_angstrom": [10.5, 10.5, 30.0], "elements": "Si O O Si Si Si Si O O Si Si O Si O O O O O O Si O O Si O O O O Si O Si O Si O O O O O O Si O O O Si O Si O Si Si O Si O Si Si O O Si O O O O O O O Si O Si O O O O O O O O O O Hf O O O O O O Hf Hf O Hf Hf Hf Hf O Hf O O Hf Hf Hf O O O O O O Hf Hf O O O O O O O Hf O O Hf O O O O O Hf O Hf O O O O O O O Hf O Hf O Hf Hf O O O Hf O Hf Hf Pm O Pm Pm Lu O O O O O O O O O Lu O Pm Lu Lu O", "tags": "11100111110010101000110110011010100010101011100001110010100110110111010111121121121111111211121121112122112111212211122121112212122112112111221111111111111111111111", "positions_angstrom": [[0.762, 0.636, 13.55], [5.058, 5.432, 10.08], [4.654, 10.083, 12.209], [3.596, 3.694, 6.532], [5.059, 10.08, 8.352], [6.956, 7.127, 13.135], [0.552, 4.614, 13.239], [8.394, 0.973, 15.045], [1.995, 3.963, 13.496], [1.696, 7.107, 14.595], [6.963, 6.134, 8.119], [6.933, 4.547, 8.41], [1.271, 8.5, 12.017], [4.485, 0.013, 5.141], [0.585, 6.094, 13.947], [4.47, 0.942, 7.655], [2.124, 1.361, 13.15], [0.477, 1.61, 7.799], [4.698, 9.013, 7.204], [1.615, 8.083, 6.99], [2.253, 5.537, 10.869], [10.363, 5.814, 9.258], [4.222, 6.594, 6.484], [8.256, 3.839, 10.64], [7.375, 2.464, 13.104], [10.227, 4.294, 7.141], [6.672, 10.283, 8.518], [4.027, 9.121, 11.144], [3.244, 9.993, 16.199], [5.058, 1.201, 6.138], [5.817, 2.784, 16.712], [3.952, 9.093, 5.74], [9.842, 10.356, 9.572], [4.401, 7.62, 5.204], [2.312, 8.982, 5.781], [0.42, 6.954, 6.918], [0.01, 7.77, 11.398], [8.428, 6.353, 7.416], [5.158, 4.157, 9.166], [5.656, 6.439, 7.227], [2.424, 8.986, 11.014], [4.059, 3.789, 8.079], [3.138, 2.492, 13.827], [4.06, 3.041, 12.487], [7.468, 3.25, 9.451], [4.502, 2.638, 5.688], [7.608, 0.792, 7.619], [0.862, 3.185, 7.616], [8.03, 2.126, 8.491], [6.04, 6.821, 10.82], [2.195, 7.859, 13.226], [0.934, 4.949, 10.194], [9.959, 5.845, 7.657], [2.048, 3.235, 6.516], [6.323, 5.783, 12.162], [10.395, 0.1, 8.052], [6.918, 7.021, 9.454], [1.39, 3.783, 9.042], [3.802, 5.15, 5.883], [4.396, 9.729, 9.703], [2.964, 6.295, 15.13], [8.996, 0.065, 7.19], [4.584, 4.313, 14.837], [5.803, 4.248, 15.919], [0.916, 9.347, 7.791], [8.403, 1.221, 13.447], [5.881, 2.868, 9.857], [7.118, 7.948, 11.687], [6.688, 1.162, 6.303], [0.064, 4.569, 11.659], [2.917, 7.122, 7.399], [5.061, 5.17, 17.124], [3.884, 0.153, 20.786], [9.946, 6.892, 17.937], [8.81, 1.61, 17.722], [6.785, 0.303, 24.859], [0.508, 5.286, 18.589], [7.287, 9.838, 18.611], [8.715, 6.08, 23.219], [7.193, 6.984, 18.534], [9.27, 4.234, 17.582], [9.979, 4.039, 22.477], [3.21, 3.045, 17.932], [7.943, 10.363, 16.685], [2.995, 4.581, 16.443], [6.713, 4.628, 19.627], [2.86, 1.442, 19.241], [5.843, 6.603, 19.986], [0.312, 2.51, 21.597], [5.313, 5.88, 23.728], [6.509, 8.485, 20.84], [5.61, 2.387, 21.949], [5.868, 7.494, 14.206], [3.626, 9.471, 23.687], [5.872, 10.355, 19.997], [10.372, 5.964, 21.767], [7.652, 7.658, 22.512], [1.421, 3.707, 20.156], [1.957, 9.054, 18.569], [6.419, 1.917, 20.03], [6.697, 4.881, 24.702], [8.37, 6.506, 13.54], [0.417, 7.58, 22.983], [5.545, 9.922, 23.668], [2.765, 7.448, 19.387], [2.438, 5.942, 18.002], [7.459, 2.746, 22.769], [6.271, 6.166, 21.957], [9.082, 7.517, 20.991], [3.398, 7.787, 21.272], [2.037, 2.543, 22.603], [9.63, 9.689, 20.137], [2.789, 0.614, 22.431], [6.111, 7.95, 23.839], [5.991, 10.309, 16.168], [8.74, 8.173, 18.904], [9.381, 2.157, 20.175], [6.43, 0.335, 22.051], [4.671, 4.166, 22.705], [9.503, 4.921, 20.055], [3.559, 6.611, 24.23], [3.012, 4.329, 21.411], [2.705, 2.625, 15.459], [10.156, 0.697, 18.997], [8.594, 9.337, 23.13], [9.938, 0.871, 22.574], [0.976, 6.652, 20.07], [8.95, 2.467, 24.808], [0.972, 4.57, 16.561], [1.886, 5.706, 22.196], [4.506, 1.357, 23.255], [1.385, 9.648, 16.749], [1.262, 1.126, 17.814], [8.227, 0.995, 23.689], [4.692, 7.87, 18.79], [10.215, 9.326, 22.017], [8.351, 4.122, 23.904], [7.207, 4.788, 15.382], [1.309, 0.906, 20.514], [4.573, 0.739, 18.412], [2.509, 7.738, 22.986], [1.504, 9.67, 22.735], [4.465, 1.071, 16.287], [8.341, 3.567, 19.187], [10.375, 2.579, 16.044], [4.504, 1.487, 14.293], [3.78, 5.44, 12.653], [5.595, 7.899, 16.58], [8.166, 4.41, 12.691], [4.12, 5.385, 20.054], [9.78, 4.038, 14.08], [4.632, 7.579, 11.184], [0.903, 7.997, 15.65], [0.678, 0.366, 15.138], [9.814, 9.684, 17.571], [7.924, 8.354, 16.317], [9.984, 1.593, 13.163], [3.997, 2.685, 20.535], [5.121, 3.506, 18.793], [0.468, 9.822, 12.63], [9.088, 6.207, 15.847], [9.043, 9.28, 11.144], [5.497, 1.434, 12.48], [7.902, 0.052, 12.47]]}, "structure_after_r2SCAN": {"cell_angstrom": [10.5, 10.5, 30.0], "elements": "Si O O Si Si Si Si O O Si Si O Si O O O O O O Si O O Si O O O O Si O Si O Si O O O O O O Si O O O Si O Si O Si Si O Si O Si Si O O Si O O O O O O O Si O Si O O O O O O O O O O Hf O O O O O O Hf Hf O Hf Hf Hf Hf O Hf O O Hf Hf Hf O O O O O O Hf Hf O O O O O O O Hf O O Hf O O O O O Hf O Hf O O O O O O O Hf O Hf O Hf Hf O O O Hf O Hf Hf Pm O Pm Pm Lu O O O O O O O O O Lu O Pm Lu Lu O", "tags": "11100111110010101000110110011010100010101011100001110010100110110111010111121121121111111211121121112122112111212211122121112212122112112111221111111111111111111111", "positions_angstrom": [[0.706, 0.695, 13.264], [5.041, 5.414, 10.077], [4.521, 10.014, 12.254], [3.596, 3.694, 6.532], [5.059, 10.08, 8.352], [6.906, 7.186, 13.094], [0.529, 4.605, 13.094], [8.444, 1.036, 14.789], [2.003, 4.015, 13.29], [1.679, 7.107, 14.33], [6.963, 6.134, 8.119], [6.933, 4.547, 8.41], [1.208, 8.51, 11.777], [4.485, 0.013, 5.141], [0.504, 6.098, 13.785], [4.47, 0.942, 7.655], [2.068, 1.42, 12.858], [0.477, 1.61, 7.799], [4.698, 9.013, 7.204], [1.615, 8.083, 6.99], [2.241, 5.62, 10.773], [10.349, 5.818, 9.23], [4.222, 6.594, 6.484], [8.197, 3.892, 10.65], [7.274, 2.471, 12.923], [10.227, 4.294, 7.141], [6.672, 10.283, 8.518], [3.948, 9.112, 11.112], [3.276, 10.026, 15.874], [5.058, 1.201, 6.138], [5.836, 2.815, 16.385], [3.952, 9.093, 5.74], [9.826, 10.374, 9.552], [4.401, 7.62, 5.204], [2.312, 8.982, 5.781], [0.42, 6.954, 6.918], [-0.052, 7.772, 11.177], [8.428, 6.353, 7.416], [5.138, 4.131, 9.186], [5.656, 6.439, 7.227], [2.362, 9.039, 10.789], [4.059, 3.789, 8.079], [3.104, 2.53, 13.567], [4.013, 3.068, 12.199], [7.473, 3.261, 9.451], [4.502, 2.638, 5.688], [7.608, 0.792, 7.619], [0.862, 3.185, 7.616], [8.03, 2.126, 8.491], [5.975, 6.849, 10.795], [2.141, 7.834, 12.946], [0.936, 4.97, 10.151], [9.959, 5.845, 7.657], [2.048, 3.235, 6.516], [6.252, 5.838, 12.141], [10.395, 0.1, 8.052], [6.888, 7.024, 9.446], [1.39, 3.783, 9.042], [3.802, 5.15, 5.883], [4.478, 9.815, 9.753], [2.95, 6.258, 14.777], [8.996, 0.065, 7.19], [4.56, 4.284, 14.521], [5.803, 4.265, 15.576], [0.916, 9.347, 7.791], [8.35, 1.27, 13.201], [5.878, 2.831, 9.829], [6.993, 8.011, 11.64], [6.688, 1.162, 6.303], [0.058, 4.55, 11.534], [2.917, 7.122, 7.399], [5.12, 5.226, 16.765], [3.935, 0.219, 20.463], [9.961, 6.864, 17.62], [8.895, 1.592, 17.395], [6.803, 0.346, 24.529], [0.537, 5.273, 18.291], [7.306, 9.849, 18.273], [8.733, 6.123, 22.889], [7.196, 7.039, 18.213], [9.239, 4.237, 17.237], [9.997, 4.082, 22.148], [3.213, 3.138, 17.652], [8.046, 10.348, 16.386], [2.98, 4.583, 16.141], [6.735, 4.677, 19.295], [2.887, 1.51, 18.907], [5.846, 6.635, 19.679], [0.324, 2.554, 21.279], [5.331, 5.923, 23.399], [6.506, 8.531, 20.523], [5.619, 2.433, 21.625], [5.816, 7.514, 14.163], [3.643, 9.514, 23.357], [5.904, 10.393, 19.684], [10.383, 6.001, 21.453], [7.67, 7.701, 22.183], [1.442, 3.738, 19.824], [1.979, 9.107, 18.247], [6.469, 1.98, 19.69], [6.715, 4.924, 24.373], [8.361, 6.63, 13.424], [0.435, 7.624, 22.653], [5.563, 9.965, 23.339], [2.769, 7.471, 19.045], [2.446, 5.965, 17.672], [7.477, 2.789, 22.439], [6.285, 6.206, 21.627], [9.069, 7.511, 20.646], [3.396, 7.831, 20.932], [2.055, 2.586, 22.274], [9.67, 9.689, 19.827], [2.807, 0.658, 22.102], [6.129, 7.994, 23.509], [6.08, 10.272, 15.861], [8.796, 8.178, 18.575], [9.414, 2.162, 19.848], [6.448, 0.378, 21.722], [4.689, 4.21, 22.376], [9.521, 4.9, 19.736], [3.576, 6.654, 23.901], [3.03, 4.366, 21.098], [2.643, 2.634, 15.192], [10.223, 0.7, 18.711], [8.612, 9.38, 22.8], [9.956, 0.914, 22.244], [0.981, 6.677, 19.736], [8.968, 2.51, 24.478], [0.951, 4.59, 16.263], [1.904, 5.749, 21.866], [4.523, 1.4, 22.925], [1.43, 9.705, 16.426], [1.287, 1.189, 17.486], [8.245, 1.039, 23.36], [4.694, 7.899, 18.471], [10.238, 9.367, 21.712], [8.369, 4.166, 23.574], [7.206, 4.762, 14.958], [1.354, 0.951, 20.189], [4.604, 0.815, 18.08], [2.526, 7.782, 22.657], [1.522, 9.713, 22.405], [4.572, 1.011, 15.968], [8.346, 3.57, 18.872], [10.408, 2.568, 15.843], [4.475, 1.541, 14.013], [3.759, 5.415, 12.488], [5.779, 7.934, 16.428], [8.032, 4.448, 12.746], [4.13, 5.428, 19.734], [9.787, 3.993, 13.961], [4.53, 7.563, 11.087], [0.944, 8.023, 15.398], [0.633, 0.447, 14.859], [9.881, 9.69, 17.288], [8.057, 8.322, 16.061], [9.912, 1.598, 12.798], [4.03, 2.736, 20.209], [5.153, 3.547, 18.463], [0.416, 9.815, 12.436], [9.172, 6.145, 15.611], [8.944, 9.248, 11.047], [5.445, 1.394, 12.194], [7.763, 0.098, 12.266]]}, "notes_on_the_results": {"known_limit": "Where our DFT code holds a lanthanide's 4f shell in the core, it uses pslibrary's PAW files with an added f projector. That projector was set by agreement with VASP, so a repeat in VASP isn't wholly independent. "}, "run_times": ["melt and quench of 2 cells with the learned potential PET-MAD, 64 runs (164 atoms): 2,799 to 5,466 s each on 4 vCPUs (AMD EPYC, Intel Xeon).", "r²SCAN relaxation in our DFT code, 128 runs (164 atoms): 192 to 1,588 s each on 16 vCPUs (AMD EPYC, Intel Xeon).", "HSE06 single point in our DFT code, 4 runs (164 atoms): 889 to 1,066 s each on 16 vCPUs (Intel Xeon)."]}